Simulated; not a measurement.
{"series": "Sharp joins with Ru2Al3(110)", "what_changes": "the other conductor, and with it the match of the lattices", "about": "These values are gathered from the members' own records, and the series may have further members that aren't given here. A pair of members is compared in the methods that have both. The methods disagree on it if two put it in opposite orders, each by more than any stated margin, and it's otherwise too close to tell if one is within that margin. Signs are counted likewise. A percentage is null where the mean size is within the margin. Agreement between methods doesn't show that they're right.", "quantities": [{"quantity": "the specific resistance at 300 K, in fΩ m²", "methods_and_checks": [{"for": ["Cu(111)", "Ir(111)", "Mo(110)", "Rh(111)", "Ru(0001)", "W(110)"], "about": "Landauer transmission at zero bias between perfect leads, by plane-wave DFT, with every method on one structure. The value is 1/G − (1/G₁ + 1/G₂)/2, where G₁ and G₂ are the ballistic conductances of the two leads alone. This method missed its lab check. On sharp joins of 27 pairs of elemental metals, the main method differed from the resistances measured in cold, mostly sputtered multilayers by a factor of 1.8 on average, with 16 too high, and several off by over threefold. A magnet counted by a quarter of the sum of its two spins' resistances. Without the 4 pairs that mix most in those samples the mean factor was 1.6. Where two pairs' measurements differ by over 75%, it ordered them rightly 83% of the time. Through a layer of h-BN it was many orders of magnitude under the one measurement, whose transferred sheet may not have been in clean contact. We found no usable measurement for a conducting liner, a residue or a compound's join."}, {"for": ["Co(0001)"], "about": "Landauer transmission at zero bias between perfect leads, by plane-wave DFT, with every method on one structure. The value is 1/G − (1/G₁ + 1/G₂)/2, where G₁ and G₂ are the ballistic conductances of the two leads alone. In a magnet each spin's resistance is found alone, and the two are combined in parallel. This method missed its lab check. On sharp joins of 27 pairs of elemental metals, the main method differed from the resistances measured in cold, mostly sputtered multilayers by a factor of 1.8 on average, with 16 too high, and several off by over threefold. A magnet counted by a quarter of the sum of its two spins' resistances. Without the 4 pairs that mix most in those samples the mean factor was 1.6. Where two pairs' measurements differ by over 75%, it ordered them rightly 83% of the time. Through a layer of h-BN it was many orders of magnitude under the one measurement, whose transferred sheet may not have been in clean contact. We found no usable measurement for a conducting liner, a residue or a compound's join."}], "members": [{"member": "Cu(111)", "note": "12:2 cells of Cu:Ru2Al3, with their closest rows 11° apart and strains of up to 2.6%. Other forms, in r²SCAN: 1.66 (0.01 J/m² higher).", "r²SCAN": 1.68, "PBEsol": 1.63, "LAK": 1.74}, {"member": "Co(0001)"}, {"member": "Ir(111)", "note": "15:3 cells of Ir:Ru2Al3, with their closest rows 25° apart and strains of up to 2.1%. Other forms, in r²SCAN: 2.22 (0.02 J/m² higher).", "r²SCAN": 2.1, "PBEsol": 1.98, "LAK": 2.28, "PBEsol+SOC": 2.01}, {"member": "Mo(110)", "note": "13:3 cells of Mo:Ru2Al3, with their closest rows 1° apart and strains of up to 2.3%. Other forms, in r²SCAN: 2.68 (0.01 J/m² higher).", "r²SCAN": 2.55, "PBEsol": 2.4, "LAK": 2.66}, {"member": "Rh(111)", "note": "15:3 cells of Rh:Ru2Al3, with their closest rows 25° apart and strains of up to 1.5%. Other forms, in r²SCAN: 1.86 (0.04 J/m² higher).", "r²SCAN": 1.93, "PBEsol": 1.84, "LAK": 2.03}, {"member": "Ru(0001)", "note": "15:3 cells of Ru:Ru2Al3, with their closest rows 25° apart and strains of up to 1.8%.", "r²SCAN": 1.92, "PBEsol": 1.85, "LAK": 1.99}, {"member": "W(110)", "note": "13:3 cells of W:Ru2Al3, with their closest rows 1° apart and strains of up to 2.0%. Other forms, in r²SCAN: 3.63 (0.02 J/m² higher).", "r²SCAN": 2.89, "PBEsol": 2.71, "LAK": 3.0, "PBEsol+SOC": 2.92}]}, {"quantity": "the work of adhesion (the least, where several interfaces were parted), in J/m²", "methods_and_checks": ["Plane-wave DFT, at 0 K, with the other methods as single points. Works of adhesion missed our lab check, on 12 similar pairs, nearly all with Cu. Clean cells at 0 K differed from the measurements, most of which were made hot, by 99% of their size on average (10 too high)."], "members": [{"member": "Cu(111)", "note": "12:2 cells of Cu:Ru2Al3, with their closest rows 11° apart and strains of up to 2.6%.", "r²SCAN": 3.0, "PBEsol": 3.17, "RPBE": 2.32}, {"member": "Co(0001)"}, {"member": "Ir(111)", "note": "15:3 cells of Ir:Ru2Al3, with their closest rows 25° apart and strains of up to 2.1%.", "r²SCAN": 4.09, "PBEsol": 4.33, "RPBE": 3.41}, {"member": "Mo(110)", "note": "13:3 cells of Mo:Ru2Al3, with their closest rows 1° apart and strains of up to 2.3%.", "r²SCAN": 4.16, "PBEsol": 4.35, "RPBE": 3.53}, {"member": "Rh(111)", "note": "15:3 cells of Rh:Ru2Al3, with their closest rows 25° apart and strains of up to 1.5%.", "r²SCAN": 3.98, "PBEsol": 4.22, "RPBE": 3.29}, {"member": "Ru(0001)", "note": "15:3 cells of Ru:Ru2Al3, with their closest rows 25° apart and strains of up to 1.8%.", "r²SCAN": 4.06, "PBEsol": 4.31, "RPBE": 3.4}, {"member": "W(110)", "note": "13:3 cells of W:Ru2Al3, with their closest rows 1° apart and strains of up to 2.0%.", "r²SCAN": 4.46, "PBEsol": 4.63, "RPBE": 3.81}]}]}